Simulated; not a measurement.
{"formula": "Cd4TeSe2S", "space_group": "I-42m", "property": "Pockels effect", "method": {"name": "r²SCAN perturbation theory for χ⁽²⁾, the Raman tensors and the Born charges, and r²SCAN+rVV10 finite displacements for the vibrations at Γ, in a clamped cell at 0 K and at low optical frequency", "program": "The DFT code, with our own scripts for combining those by Veithen, Gonze and Ghosez's formula", "known_error": "In our tests on three crystals whose gaps in r²SCAN are under 1.5 eV, CdSe's r was 0.9 times the measured one, GaAs's 1.4 times, and CuCl's had the wrong sign."}, "notes": ["r is in Voigt's notation, with x, y and z along a, b and c. Symmetry gives the entries that aren't listed, and all change sign in the inverted crystal.", "Each largest value is over all polarisations of the light and directions of the field. The field's sense, which isn't given, is the one that makes r positive, and its parts' signs follow that.", "A field E changes the refractive index n by −n³rE/2.", "The values leave out spin–orbit coupling.", "The remaining notes are on the crystal's structure and ground state.", "Without spin–orbit coupling, a narrow gap in r²SCAN+rVV10 of a compound of Sb, Te, Hg or Tl can be too wide as well as too narrow.", "With spin–orbit coupling a gap in r²SCAN+rVV10 is usually too narrow, so it needn't be nearer the real one than the gap without."], "structure": {"cell": {"a": 6.148, "c": 12.239}, "sites": [["Cd", "8i", 0.2318, 0.2318, 0.6266], ["Te", "2a", 0, 0, 0], ["Se", "4d", 0, 0.5, 0.25], ["S", "2b", 0, 0, 0.5]], "relaxed_in": "r²SCAN+rVV10", "starting_structure": "a calculated one from the Alexandria database"}, "values": {"largest_r_pm_per_V": 4.62, "largest_n3r_pm_per_V": 77.9, "largest_n3r_over_the_permittivity_along_the_field_pm_per_V": 7.79, "of_the_largest_r": {"light_polarised": "at θ = 55° from z and φ = 45° from x", "field": "at θ = 55° from z and φ = 45° from x", "electrons_part_pm_per_V": 3.66, "ions_part_pm_per_V": 0.97, "clamped_permittivity_along_the_field": 10.0, "vibrations_that_give_most": [{"frequency_cm-1": 147, "part_pm_per_V": 0.2, "kinetic_energy": "59% on Te and 34% on Cd"}, {"frequency_cm-1": 262, "part_pm_per_V": 0.19, "kinetic_energy": "87% on S and 11% on Cd"}, {"frequency_cm-1": 173, "part_pm_per_V": 0.15, "kinetic_energy": "68% on Se and 28% on Cd"}]}, "r_pm_per_V": {"r41": 4.01, "r63": 4.0}, "electrons_parts_pm_per_V": {"r41": 3.16, "r63": 3.19}, "ions_parts_pm_per_V": {"r41": 0.85, "r63": 0.81}, "refractive_indices_for_light_polarised": {"across c": 2.56, "along c": 2.572}}, "ground_state": {"method": "r²SCAN+rVV10", "program": "dft", "energy_above_hull_meV_per_atom": 11, "magnetic_order": "none"}, "notes_on_the_results": {"notes": ["The electrons' response keeps r²SCAN's own gap, which is about 1.1 eV on its k-mesh, though a mesh can miss the band edges. The cell is clamped, as above its acoustic resonances, so the part that a piezoelectric strain adds is left out.", "The product n³r is largest for about the same light and field as r.", "The ratio of n³r to the clamped permittivity along the field is largest for about the same light and field as r."]}, "run_times": {"this_property": ["r²SCAN DFPT Raman tensors and χ⁽²⁾ with their ground state (8 atoms, 4×4×4 k-mesh, 9×9×9 k-mesh for the density and further k-points of its own for the field's response): 7.8 min on 16 vCPUs (AMD EPYC).", "r²SCAN+rVV10 finite-difference Γ-point phonons with their ground state (8 atoms, 5×5×5 k-mesh): 70 s on 16 vCPUs (AMD EPYC).", "r²SCAN DFPT permittivity and Born charges with their ground state (8 atoms, 5×5×5 k-mesh, 7×7×7 k-mesh for the density and further k-points of its own for the field's response): 80 s on 16 vCPUs (AMD EPYC).", "Together these used 2.7 vCPU-hours."]}}